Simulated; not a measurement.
{"formula": "Na2ZnSn2S6", "space_group": "Fdd2", "property": "relaxed structure and ground state", "method": {"name": "PBE", "program": "dft", "in_general": "The crystal is relaxed with density functional theory in a plane-wave PAW code, using PBE, a GGA functional, with spin. DFT starts from a learned potential's guess (PET-MAD or PET-OMat) where that lies near the starting structure, and from the starting structure too where the guess goes far. A few collinear magnetic orders are tried wherever a moment survives, and the relaxation keeps the starting symmetry unless such an order lowers it. All this is at 0 K, for perfectly ordered crystals, without zero-point energy, spin–orbit coupling, a Hubbard U or long-range dispersion forces."}, "structure": {"cell": {"a": 13.158, "b": 24.021, "c": 7.423}, "sites": [["Na", "16b", 0.0799, 0.2026, 0], ["Zn", "8a", 0, 0, 0.2425], ["Sn", "16b", 0.1217, 0.112, 0.5126], ["S", "16b", 0.04, 0.4226, 0.5595], ["S", "16b", 0.0572, 0.3646, 0.0714], ["S", "16b", 0.1045, 0.267, 0.6733]], "relaxed_in": "PBE", "starting_structure": "a measured one from the Crystallography Open Database", "before_relaxation": {"space_group": "Fdd2", "cell": {"a": 12.951, "b": 23.58, "c": 7.285}, "sites": [["Na", "16b", 0.0803, 0.2028, 0], ["Zn", "8a", 0, 0, 0.2381], ["Sn", "16b", 0.1234, 0.1115, 0.511], ["S", "16b", 0.0374, 0.4209, 0.5546], ["S", "16b", 0.0545, 0.364, 0.0696], ["S", "16b", 0.1035, 0.266, 0.6728]]}}, "values": {"volume_Å3_per_atom": 26.66, "density_g_per_cm3": 3.06, "formation_energy_eV_per_atom": -0.718, "band_gap_eV": 1.68, "least_direct_gap_eV": 1.68, "magnetic_order": "none"}, "measured": ["Measured at an unlisted temperature: a = 12.951 Å, b = 23.580 Å and c = 7.285 Å (Yohannan and Vidyasagar, Journal of Solid State Chemistry, 2016; COD 1561496). The relaxed volume is 5.5% larger. In the measured cell, the relaxed fractional coordinates put every atom within 0.06 Å of its measured place."], "notes_on_the_results": {"notes": ["Relaxed Na₂ZnSn₂S₆: space group Fdd2, 22 atoms in the primitive cell, 26.66 Å³ per atom, 3.06 g/cm³", "Neighbours: Na has 5 S (4 at 2.84 to 2.95 and 1 at 3.43 Å) [2 more S at 3.94 to 4.00 Å]. Zn has 4 S (2 at 2.36 and 2 at 2.37 Å) [ZnS₄ tetrahedron]. Sn has 4 S (2 at 2.40, 1 at 2.46 and 1 at 2.48 Å) [SnS₄ tetrahedron, angles 101 to 116°]. S1 has 1 Zn at 2.36 Å, 1 Sn at 2.40 Å (Zn–S–Sn 103°) and 2 Na at 2.95 and 3.43 Å. S2 has 2 Sn at 2.46 and 2.48 Å (102° apart) and 1 Na at 2.90 Å. S3 has 1 Zn at 2.37 Å, 1 Sn at 2.40 Å (Zn–S–Sn 102°) and 2 Na at 2.84 and 2.89 Å. The shortest Na–Sn distance is 3.70 Å, Zn–Sn 3.72 Å and Sn–Sn 3.83 Å.", "Formation energy: −0.718 eV per atom, from bcc Na (space group Im-3m), hcp Zn (space group P6_3/mmc), grey Sn (space group Fd-3m) and orthorhombic S₈ (space group Fddd).", "Magnetism: no moments survive from a start with parallel spins.", "Band gap (PBE): 1.68 eV, direct, at Γ."]}, "run_times": {"this_calculation": ["PBE single point, 2 runs (22 atoms): 20 s (20 k-points, spin-polarised) and 21 s (75 k-points) on 4 vCPUs (AMD EPYC).", "PBE relaxation (22 atoms, 20 k-points, 9 steps): 28 s on 4 vCPUs (AMD EPYC).", "PBE single point with band energies (22 atoms, 15 k-points, bands at 28 k-points): 41 s on 16 vCPUs (Intel Xeon).", "PBE single point with band energies, 2 runs (22 atoms, 15 k-points): 12 s (bands at 8 k-points) and 12 s (bands at 7 k-points) on 4 vCPUs (AMD EPYC).", "Together these used 17 vCPU-minutes."]}}